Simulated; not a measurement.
{"step": "cyclo[C(CH2CH3)CH2CH2CH2CH2]* → cyclo[C(CH2CH3)CH2CH2CH2CH]* + H*", "face": "Ir(211)", "about": "Part of a network of reactions for the thermal atomic layer deposition of Ir on itself. The slab was cut from the crystal at rev-vdW-DF2's lattice (a = 3.859 Å), and is 8.5 Å thick, with its lowest 50% of atoms held. It has (111) terraces three atoms wide, between (100) steps. In rev-vdW-DF2's tests of this slab with Cl, CO and an adatom, a finer k-mesh than the energies' moved an energy of adsorption by up to 0.008 eV (0.4%), a wider cell (where the site was the same) by 0.009 eV (0.5%), and more held layers by 0.02 eV (1.2%), where the percentages are of those energies' mean size.", "method": "Plane-wave PAW DFT in our DFT code. rev-vdW-DF2 made the structures and vibrations, from starts that learned potentials proposed, and r²SCAN+rVV10, optB88-vdW and RPBE are single points on those structures. optB88-vdW is close kin to rev-vdW-DF2, so their agreement shows little, and RPBE has no dispersion, so it binds large fragments too weakly. A star marks what is adsorbed. Each fragment is alone in its cell on a clean face, where a film that grows is crowded and rough. Energies are electronic, with no zero-point energy unless they say so. The slab is Ir72, with its lowest 36 atoms held, in a cell of 1.09 nm² by 27.5 Å, with a dipole correction. Its k-mesh is 2×2 shifted for structures and 3×3 shifted for energies, which are extrapolated from a Gaussian smearing of 0.2 eV. Each energy had a search for lower electronic states. rev-vdW-DF2's also tested for a magnet, and the other methods have spin only where it found one. Wavenumbers are with the slab held still, so by the reduced mass the stretch of a bond to one of its atoms is too low, by up to about half where that atom is much the lighter. Reactants and products are each at their lowest found, and apart, from runs that aren't among those timed here. Atoms count as bonded within 1.22 times the sum of their covalent radii plus 0.1 Å, and hollows of different stacking aren't told apart.", "search": "The learned potential PET-MAD began 18 scans and 40 guesses with the bonds half made, and refined the lowest, which it also tried at 24 other places. Another learned potential climbed from 32 copies of the lowest tops. DFT tried 3 of the lowest paths, and a lower one may exist. Moves between sites and conformers are taken to be faster than the step. One calculator jumped between all these structures, which is the likely cause of any warning on its trajectory's energy.", "known_errors": ["Against 15 barriers of small molecules on Ru, Rh, Ir and NiAl, derived from measurements (three are those of functionals that match molecular beams, one of them RPBE), the mean absolute error was 0.41 eV (46% of the mean size) in rev-vdW-DF2, 0.50 (55%) in r²SCAN+rVV10, 0.35 (39%) in optB88-vdW and 0.16 (18%) in RPBE. On average rev-vdW-DF2 put the 7 from the gas 0.56 eV (77%) too low, the 5 splittings on the surface 0.29 eV (31%) too low and the 3 recombinations 0.28 eV (22%) too high. In rev-vdW-DF2, 29 differences between them of over 0.2 eV (0.87 on average) were 58% off, and 86% had the right sign. So rev-vdW-DF2 missed our pass mark (0.2 eV and 25%, with differences under 50% off and 85% right in sign). RPBE met it. Trends between faces are barely tested. No measured case had a halogen, a precursor or a large ligand, or was on Mo or a silicide.", "A random 162 steps were searched again on PET-MAD alone, about three times as hard and from another seed. In rev-vdW-DF2 its top was over 0.1 eV lower (about 14% of a typical barrier) in 24, and that much higher in 11. Only 10 of the lower ones were converged saddles that lead to the products, and those were at most 0.5 eV lower.", "As a test of the program alone, VASP made r²SCAN+rVV10 single points on the same structures for 1099 steps of smaller fragments without spin. Its barriers differed from our DFT code's by a mean 0.004 eV (0.6% of their mean size), and by at most 0.03."], "outcome": "The top is a saddle that was converged on DFT's forces, with a negative curvature along its mode. DFT relaxations from its two sides gave the structures before and after it. Those could stop at 0.05 eV/Å, so either may be a shelf and no true minimum.", "top_above_the_reactants_eV": {"rev-vdW-DF2": -0.04, "r²SCAN+rVV10": -0.09, "optB88-vdW": 0.06, "RPBE": 0.01, "range": "0.15 eV, of values near zero (0.15 eV without RPBE)"}, "reaction_energy_eV": {"rev-vdW-DF2": -1.03, "r²SCAN+rVV10": -1.18, "optB88-vdW": -0.93, "RPBE": -0.97, "range": "0.25 eV, 24% of their mean size (0.25 eV without RPBE)", "signs": "agree"}, "rates": {"about": "By transition-state theory, at kT/h over the highest in free energy of the top and the two sides, with no tunnelling, diffusion or count of equivalent paths. Where two fragments meet, a constant is per site, and is to be multiplied by both coverages. The adsorbate's atoms vibrate harmonically on a rigid slab, with imaginary modes and those under 50 cm⁻¹ raised to that, which understates the entropy of what is loosely bound.", "°C": [200, 300, 400], "forward": {"rev-vdW-DF2_zero_point_change_to_the_top_eV": -0.1, "rev-vdW-DF2_prefactor_over_the_top_at_300_°C_per_s": "3.6e+12", "log10_rate_constant_per_s": {"rev-vdW-DF2": [13.0, 13.1, 13.1], "r²SCAN+rVV10": [13.0, 13.1, 13.1], "optB88-vdW": [12.9, 12.9, 12.9], "RPBE": [13.0, 13.1, 13.1], "range": [0.1, 0.2, 0.2], "range_without_RPBE": [0.1, 0.2, 0.2]}}, "backward": {"rev-vdW-DF2_zero_point_change_to_the_top_eV": 0.0, "rev-vdW-DF2_prefactor_over_the_top_at_300_°C_per_s": "4.6e+12", "log10_rate_constant_per_s": {"rev-vdW-DF2": [1.0, 3.2, 4.7], "r²SCAN+rVV10": [-0.6, 1.9, 3.6], "optB88-vdW": [2.1, 3.9, 5.2], "RPBE": [1.7, 3.8, 5.2], "range": [2.7, 2.0, 1.6], "range_without_RPBE": [2.7, 2.0, 1.6]}}}, "in_rev-vdW-DF2": {"apart": {"cyclo[C(CH2CH3)CH2CH2CH2CH2]*": "H to 1 Ir (×2); C to 1 Ir", "cyclo[C(CH2CH3)CH2CH2CH2CH]*": "C to 1 Ir; C to 2 Ir; H to 1 Ir", "H*": "H to 2 Ir"}, "along_the_path": {"before": {"eV_against_the_top_on_the_structures_mesh": 0.0, "parting_C18–H20_Å": 1.26, "bonded": "C to 1 Ir (×2); H to 1 Ir"}, "top": {"eV_against_the_top_on_the_structures_mesh": 0.0, "parting_C18–H20_Å": 1.35, "bonded": "C to 1 Ir (×2); H to 1 Ir"}, "after": {"eV_against_the_top_on_the_structures_mesh": -0.4, "parting_C18–H20_Å": 2.22, "bonded": "C to 1 Ir (×2); H to 1 Ir; H to 2 Ir"}}, "at_the_top": {"bonds_to_the_slab_Å": {"C8–Ir(s)": [2.14], "C18–Ir(s)": [2.28], "H20–Ir(s)": [1.78]}, "own_bonds_Å": {"C1–C5": 1.52, "C5–C8": 1.52, "C8–C9": 1.53, "C9–C12": 1.53, "C12–C15": 1.53, "C8–C18": 1.48, "C15–C18": 1.53, "C18–H20": 1.35}, "bader_charge_e": 0.1, "bader_charges_e": {"C1": 0.02, "C5": 0.05, "C8": -0.08, "C9": 0.04, "C12": 0.03, "C15": 0.05, "C18": -0.1}, "work_function_eV": {"clean": 5.53, "with_it": 4.29}, "d_band_centre_of_the_bonded_atoms_when_clean_eV": -1.9, "largest_move_of_a_slab_atom_Å": 0.14, "wavenumbers_cm-1": "285i 52 57 75 133 172 203 216 239 292 320 395 412 566 591 631 691 732 803 837 840 896 923 945 980 1010 1032 1040 1069 1094 1152 1163 1177 1197 1204 1225 1242 1278 1284 1319 1355 1375 1377 1413 1418 1425 1431 1612 2500 2569 2865 2875 2882 2921 2972 2982 2993 2994 2996 3014", "structure_Å": "C1 0.00 0.00 2.77; H2 -0.83 0.14 3.48; H3 -0.45 -0.19 1.78; H4 0.56 -0.90 3.06; C5 0.91 1.22 2.73; H6 1.82 0.99 2.11; H7 1.33 1.40 3.75; C8 0.26 2.50 2.25; C9 -0.97 2.94 3.04; H10 -1.90 2.44 2.72; H11 -0.81 2.68 4.11; C12 -1.02 4.46 2.90; H13 -1.63 4.76 1.98; H14 -1.54 4.97 3.72; C15 0.44 4.89 2.71; H16 0.91 5.02 3.70; H17 0.55 5.84 2.16; C18 1.11 3.70 2.04; H19 2.19 3.58 2.18; H20 1.26 4.11 0.76; Ir(s) 0.22 2.81 0.13"}}, "notes": ["In rev-vdW-DF2, r²SCAN+rVV10 the top lies below the reactants or the products, so the barrier is only the rise to the higher of those."], "run_times": ["a search for a fragment's poses with the learned potential PET-MAD (92 atoms): 730 s on 16 vCPUs (AMD EPYC).", "a search for a step's saddles with the learned potential PET-MAD (92 atoms): 772 s on 16 vCPUs (Intel Xeon).", "rev-vdW-DF2 search for a saddle and its ends in our DFT code, with the learned potential PET-MAD choosing the steps (92 atoms): 1,634 s on 16 vCPUs (AMD EPYC).", "rev-vdW-DF2 relaxation of a slab in our DFT code (72 atoms): 37 s on 16 vCPUs (AMD EPYC).", "rev-vdW-DF2 single point on a slab in our DFT code, with a search for lower electronic states, 3 runs (72 to 92 atoms): 43 to 880 s each on 16 vCPUs (AMD EPYC).", "r²SCAN+rVV10 single point on a slab in our DFT code, with a search for lower electronic states, 2 runs (72 to 92 atoms): 208 to 302 s each on 16 vCPUs (AMD EPYC).", "optB88-vdW single point on a slab in our DFT code, with a search for lower electronic states, 2 runs (72 to 92 atoms): 76 s each on 16 vCPUs (AMD EPYC).", "RPBE single point on a slab in our DFT code, with a search for lower electronic states, 2 runs (72 to 92 atoms): 53 s each on 16 vCPUs (AMD EPYC).", "searches for saddles and their ends with a learned potential, and not DFT (92 atoms): 16 s on one shared H100.", "rev-vdW-DF2 force constants of an adsorbate by finite differences in our DFT code, 4 runs (92 atoms): 536 to 769 s each on 16 vCPUs (AMD EPYC)."]}